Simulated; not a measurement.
{"formula": "Ba2ZnBi2", "space_group": "Ibam", "property": "band gap", "method": {"name": "HSE06, without phonons or spin–orbit coupling, but for the values that name the coupling", "program": "dft", "known_error": "In our tests on 56 compounds of Tl, Pb or Bi, HSE06 without spin–orbit coupling missed the measured gap by 0.5 eV on average, and was usually too wide."}, "notes": ["The change that spin–orbit coupling makes to the gap is from HSE06 made self-consistent with it.", "In our tests on 16 gaps under 4 eV, HSE06 with the coupling was 0.2 eV narrower than measured on average, and it can be 1 eV narrower in an ionic crystal.", "Coordinates of k are in the reciprocal axes of the conventional cell."], "caution": "Some of these results are doubtful; see the notes after them.", "values": {"band_gap_eV": 0.55, "gap_type": "indirect", "valence_top_at": "Γ", "conduction_bottom_at": "zone-boundary point k = (0, 1, 0)", "least_direct_gap_eV": 0.82, "least_direct_gap_at": "zone-boundary point k = (0, 1, 0)", "band_gap_with_spin_orbit_eV": 0.0}, "structure": {"cell": {"a": 7.298, "b": 14.372, "c": 7.096}, "sites": [["Ba", "8j", 0.2071, 0.3647, 0], ["Zn", "4a", 0, 0, 0.25], ["Bi", "8j", 0.2088, 0.1129, 0]], "relaxed_in": "r²SCAN+rVV10", "starting_structure": "a measured one from the Crystallography Open Database"}, "ground_state": {"method": "r²SCAN+rVV10", "program": "dft", "energy_above_hull_meV_per_atom": 0, "band_gap_eV": 0.36, "band_gap_with_spin_orbit_eV": 0.0, "magnetic_order": "none"}, "notes_on_the_results": {"notes": ["With the coupling, any gap is under 0.05 eV."]}, "run_times": {"this_property": ["HSE06 single point with band energies, 3 runs (10 atoms): from 35 s (16 k-points, bands at 2 k-points) to 2.1 min (48 k-points, bands at 2 k-points) on 16 vCPUs, summing to 4.5 min.", "HSE06+SOC single point with band energies (10 atoms, 3×3×3 k-mesh, bands at 1 k-point): 5.3 min on 32 vCPUs (Intel Xeon).", "Together these used 4.0 vCPU-hours."]}}